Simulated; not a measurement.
{"formula": "Sc3MoB7", "space_group": "Cmcm", "property": "orbital make-up of the electronic states", "method": {"name": "r²SCAN, with Löwdin's projections of the states", "program": "our DFT code", "known_error": "In our tests on 61 crystals, our DFT code and VASP agreed within 0.05 eV on a centre and 1 point on a share nine times in ten, but another choice of orbitals often changes a share by 10 to 60% of itself, and typically moves a centre by 0.1 eV, or by 0.3 for an early metal's d and 0.7 for a metal's p."}, "notes": ["Our DFT code projects the states on free atoms' orbitals, made orthogonal by Löwdin's method, and our own script averages over energy, so counts and shares are approximate.", "A shell's centre is the mean energy of the middle 80% of its filled states, over all its element's atoms, and its marks are the means around their 10% and 90% points. Its count includes its share of the bonds, so a formally empty shell has one too.", "Energies are from the Fermi level, and states are counted down to −17 eV. A shell may have gaps between its marks, so its centre is a mean and needn't be a level. Weight in a distant band can pull a mark far out, and the centre too.", "Densities of states are of both spins, and are converged to about 5%, except beside narrow peaks and in dips. Those at the Fermi level are averaged over about 0.1 eV, so beside a steep edge they take in its tail.", "The rest of the states lies in shells that aren't named, such as most elements' outer s, or in no orbital, as between the atoms. Most metals' empty p shells aren't projected on, so their neighbours' counts and shares take in part of that weight.", "The d shell of Sc is wide enough to take in part of the neighbours' states, so its weight in the filled states and at the Fermi level can be too high."], "caution": "The crystal's structure or ground state is in some doubt; see the notes after the results.", "structure": {"cell": {"a": 3.309, "b": 15.108, "c": 9.159}, "sites": [["Sc", "4c", 0, 0.2453, 0.25], ["Sc", "8f", 0, 0.1075, 0.5566], ["Mo", "4c", 0, 0.051, 0.25], ["B", "4c", 0, 0.444, 0.25], ["B", "8f", 0, 0.2714, 0.5329], ["B", "8f", 0, 0.3639, 0.6469], ["B", "8f", 0, 0.484, 0.5901]], "relaxed_in": "r²SCAN", "starting_structure": "a calculated one from the Alexandria database"}, "values": {"filled_shells": {"Sc 3d": {"electrons_per_atom": 1.8, "centre_eV": -2.63, "lower_mark_eV": -7.7, "upper_mark_eV": -0.5}, "Mo 4d": {"electrons_per_atom": 5.0, "centre_eV": -3.75, "lower_mark_eV": -8.7, "upper_mark_eV": -1.1}, "B 2p": {"electrons_per_atom": 2.5, "centre_eV": -4.11, "lower_mark_eV": -8.8, "upper_mark_eV": -1.5}}, "states_at_the_fermi_level_per_eV_per_atom": 0.14, "mean_states_per_eV_per_atom_in_ranges_from_the_fermi_level": {"−1.5 to 0 eV": 0.27, "−0.3 to 0 eV": 0.16, "0 to 0.3 eV": 0.21, "0 to 1.5 eV": 0.25}, "shares_at_the_fermi_level_percent": {"Sc 3d": 44, "B 2p": 27, "Mo 4d": 24, "the rest": 6}, "states_at_the_fermi_level_per_eV_per_atom_of_its_element": {"Sc 3d": 0.22, "Mo 4d": 0.36, "B 2p": 0.058}}, "ground_state": {"method": "r²SCAN", "program": "our DFT code", "energy_above_hull_meV_per_atom": 70, "magnetic_order": "none"}, "notes_on_the_results": {"notes": ["Within 1.5 eV of the Fermi level the density of states, per eV and atom and averaged over about 0.1 eV, is highest (0.39) at the lower end of that range. Within 1.5 eV of the Fermi level it is lowest (0.12) at −0.05 eV.", "The remaining notes are on the crystal's structure and ground state.", "The ground state's bands, in r²SCAN, touch or overlap only slightly, and that functional can close a real gap."]}, "run_times": {"this_property": ["Our DFT code, r²SCAN single point with density of states (22 atoms, 484 k-points, 2,800-point k-mesh for the density of states): 74 s on 16 vCPUs (AMD EPYC)."]}}